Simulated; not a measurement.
{"formula": "BaSnF6", "space_group": "R-3", "property": "point defect", "of": {"defect": "interstitial Sn"}, "method": {"name": "HSE06 supercell at one k-point, with the atoms held where r²SCAN left them after a search in PBEsol, and corrected for its size", "program": "VASP 6.6.1, with our DFT code for the band gap and the permittivities, and pydefect 0.10.1 for the correction", "known_error": "This sort of defect wasn't checked systematically, but donors' levels deeper than 0.1 eV were 0.3 eV from measured ones on average, and anion vacancies' 0.5 eV."}, "notes": ["Charges from +4 to 0 were calculated, in a supercell of 64 atoms whose images lie 9.9 Å apart. There, at one mean-value k-point, away from Γ, VASP relaxed 19 defect structures with PBEsol, and then, with r²SCAN, the best at each charge that the defect held. A relaxation stops, often at its first step in the second functional, once it is predicted to gain under 4 meV more in the first or 8 meV in the second, and that gain is counted. One that runs out of steps may have up to 50 meV left. The size correction (after Kumagai and Oba) uses a static permittivity of 8.5 to 8.6 by axis.", "Only its likeliest places were calculated, so a lower one may have been missed. Only the nearest neighbours are listed, so longer bonds may be left out.", "The remaining notes are on the crystal's structure and ground state.", "The gap of a halide in r²SCAN is typically 25 to 35% too narrow, by our tests."], "caution": "Some of these results are doubtful; see the notes after them.", "values": {"host_band_gap_eV": 7.85, "stable_charges": [4, 2, 0], "further_charges_may_be_stable": true, "transition_levels": [{"charges": "+4/+2", "above_valence_band_eV": 3.29, "below_conduction_band_eV": 4.56}, {"charges": "+2/0", "above_valence_band_eV": 5.24, "below_conduction_band_eV": 2.61}]}, "structure": {"cell": {"a": 7.407, "c": 7.383}, "sites": [["Ba", "3a", 0, 0, 0], ["Sn", "3b", 0, 0, 0.5], ["F", "18f", 0.0669, 0.2346, 0.6657]], "relaxed_in": "r²SCAN", "starting_structure": "a calculated one from the Materials Project"}, "ground_state": {"method": "r²SCAN", "program": "our DFT code", "energy_above_hull_meV_per_atom": 0, "magnetic_order": "none"}, "notes_on_the_results": {"notes": ["VASP then ran HSE06 on five of the defect's structures and on the perfect cell, with the atoms held. Those are the states that were stable in r²SCAN or might become so, and the hybrid hasn't tested any other charge. The valence-band top is the perfect cell's highest level, moved by r²SCAN's step from its k-point to the true top, and the gap of 7.8 eV is HSE06's by our DFT code. These values leave out spin–orbit coupling, which hardly changes the ground state's gap.", "As the Fermi level rises through the gap, the defect's charge goes from +4 to +2, then 0. (+4/+2) lies 3.29 eV above the valence-band top and 4.56 eV below the conduction-band bottom. It takes more than one electron at once (negative U), and there the charge +3 lies 0.74 eV higher. (+2/0) lies 5.24 eV above the valence-band top and 2.61 eV below the conduction-band bottom. It takes more than one electron at once (negative U), and there the charge +1 lies 0.39 eV higher. No negative state was found to be stable in the gap.", "Counting from the valence-band top, the study from r²SCAN's energies, in the same gap, has (+4/+2) at 3.28 eV; (+2/0) at 5.20 eV.", "At a charge of +2, it has 5 F at 2.12 to 2.32 Å, and one Ba atom has moved 1.2 Å away from it. At a charge of 0, it has 4 F at 2.09 to 2.36 Å, and one F atom has moved 1.4 Å away from it. At a charge of +4, it has 7 F at 1.91 to 2.17 Å, and one Sn atom has moved 1.4 Å away from it.", "At a charge of 0 at least one starting structure didn't settle, or rearranged the whole cell, and is left out. No run was made at a negative charge, since the search stops where PBEsol shows no level of the defect's own for more electrons, so such a state isn't ruled out.", "HSE06 often makes so wide a gap too narrow, by a few tenths of an eV or, in the widest, by over 2 eV, so levels may lie further from one edge or both than is given, and one just inside the true gap may be missed."]}, "run_times": {"this_property": ["Our DFT code, r²SCAN single point (8 atoms, 81 k-points): 6 s on 4 vCPUs (AMD EPYC).", "Our DFT code, HSE06 single point (8 atoms, 54 k-points): 15 s on 16 vCPUs (AMD EPYC).", "Our DFT code, r²SCAN single point with band energies (8 atoms, 160 k-points, bands at 4 k-points): 7 s on 4 vCPUs (AMD EPYC).", "Our DFT code, r²SCAN DFPT Γ-point phonons, permittivity and Born charges with their ground state (8 atoms, 81 k-points, further k-points of its own for the field's response): 13 s on 16 vCPUs (AMD EPYC).", "pydefect, finite-size charge corrections, 22 runs: 2 to 4 s each on 4 vCPUs, summing to 50 s.", "Its runs, timed or not, include those on the perfect crystal, and the semilocal search for the defect's structures."]}}